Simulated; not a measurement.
{"formula": "ZnAs2", "space_group": "P2_1/c", "property": "an insulator's quasiparticle gap, with spin–orbit coupling", "method": {"name": "G₀W₀ with spin–orbit coupling, starting from the crystal as relaxed in r²SCAN", "program": "dft", "run_in": "G₀W₀ with spin–orbit coupling", "as_run": ["G₀W₀ from r²SCAN, by the DFT code, on the structure that r²SCAN relaxed in the DFT code, with the screening's full dependence on frequency and without phonons. Each band edge is then moved as spin–orbit coupling moves it in r²SCAN."], "by_quantity": ["band gap, least direct gap: G₀W₀ from r²SCAN, plus r²SCAN's shift by spin–orbit coupling"], "in_general": "One step of many-body perturbation theory corrects the band edges, usually r²SCAN's. With elements beyond Ni, each then moves as spin–orbit coupling moves it in r²SCAN. Excitons and phonons are left out. On 23 heavy-atom crystals it missed measured gaps by 0.2 eV on average and 0.9 at worst, mostly too wide. Beyond those, CsF's was 0.8 too narrow. Copper's filled d levels make gaps about 1 eV too narrow, probably partly because our basis is incomplete. The DFT code calculates the quasiparticle levels, and r²SCAN's with and without the coupling. Our own scripts extrapolate the first in plane waves and k-points, interpolate them onto the crystal's denser bands, and add the coupling's effect.", "caveats": ["No parameter was fitted to measurement, but r²SCAN is G₀W₀'s usual start here because it came nearest to measured gaps in tests, which may have included this crystal."]}, "notes": ["G₀W₀ from r²SCAN, by the DFT code, on the structure that r²SCAN relaxed in the DFT code, with the screening's full dependence on frequency and without phonons. Each band edge is then moved as spin–orbit coupling moves it in r²SCAN."], "structure": {"cell": {"a": 9.274, "b": 7.69, "c": 8.015, "beta": 102.48}, "sites": [["Zn", "4e", 0.0817, 0.2493, 0.3946], ["Zn", "4e", 0.3888, 0.6002, 0.2232], ["As", "4e", 0.067, 0.7442, 0.8924], ["As", "4e", 0.2377, 0.5127, 0.4329], ["As", "4e", 0.2434, 0.5082, 0.9364], ["As", "4e", 0.3852, 0.5759, 0.7194]], "relaxed_in": "r²SCAN", "starting_structure": "a measured one from the Crystallography Open Database"}, "values": {"band_gap_by_G₀W₀_plus_r²SCAN's_shift_by_spin–orbit_coupling_in_eV": 0.99, "least_direct_gap_by_G₀W₀_plus_r²SCAN's_shift_by_spin–orbit_coupling_in_eV": 0.99, "excess_of_the_least_direct_gap_over_the_band_gap_by_G₀W₀_plus_r²SCAN's_shift_by_spin–orbit_coupling_in_eV": 0}, "notes_on_the_results": {"notes": ["Band gap in G₀W₀, with spin–orbit coupling: 0.99 eV, direct, at Γ. Other k-points, in another valley or along a flat band, lie so near an edge in energy that whether the gap is direct is too close to tell. Without the coupling the band gap is 1.00 eV. The steps and the error that follow are of that gap.", "In r²SCAN, G₀W₀'s two edge states lie 0.51 eV apart. With bare exact exchange in place of r²SCAN's exchange and correlation they would lie 5.3 eV apart, so screening takes back 4.3 eV. The quasiparticles' weights Z are 0.76 at the top and 0.77 at the bottom.", "Convergence: 24 k-points, with the screening and the empty bands cut off at 100 eV, give an unconverged 0.95 eV. Extrapolating the mesh, from 12 and 24 points, changes that by +0.03 eV. Extrapolating the basis, by runs with harder PAW files and cutoffs of up to 260 eV on a coarser mesh, and by a remainder that is fitted to higher cutoffs in small cells, changes it by +0.02 eV. The numerical error is about ±0.06 eV, mostly from the basis."], "on_the_method": {"caveats": ["The numerical error is about ±0.06 eV, mostly from the basis."], "uncertainty_of_the_calculation": {"band gap": "0.06 eV"}}}, "run_times": {"this_calculation": ["G₀W₀@r²SCAN quasiparticle energies with their ground state, 2 runs (24 atoms): 32 s (6 k-points, 1,435 bands, 100 eV screening cutoff) and 38 s (1 k-point, 2,886 bands, 165 eV screening cutoff) on 16 vCPUs (AMD EPYC).", "G₀W₀@r²SCAN quasiparticle energies with their ground state, 3 runs (24 atoms): from 37 s (24 k-points, 1,435 bands, 100 eV screening cutoff) to 1.9 min (1 k-point, 5,513 bands, 260 eV screening cutoff) on 60 vCPUs (AMD EPYC), summing to 3.3 min.", "G₀W₀@r²SCAN quasiparticle energies with their ground state, 2 runs (24 atoms, 1 k-point): 16 s (1,435 bands, 100 eV screening cutoff) and 31 s (1,563 bands, 105 eV screening cutoff) on 4 vCPUs (AMD EPYC).", "r²SCAN single point with band energies, 2 runs (24 atoms, 40 k-points): 9 s (bands at 5 k-points) and 16 s (bands at 6 k-points) on 16 vCPUs (AMD EPYC).", "r²SCAN+SOC single point with band energies (24 atoms, 30 k-points, with a search for the band edges over many further k-points): 36 s on 16 vCPUs (AMD EPYC).", "Together these used 3.9 vCPU-hours."]}}